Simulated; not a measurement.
{"formula": "AgAlTeS", "space_group": "I2_12_12_1", "property": "lattice thermal conductivity", "of": {"temperature_K": 300}, "method": {"name": "harmonic phonons by finite displacements in r²SCAN+rVV10", "program": "Our DFT code for the forces and phonopy 4.13 for the interpolation, with our own scripts for the force constants and sums", "known_error": "In our tests of r²SCAN, 11 of 136 crystals with a measured structure had an imaginary mode, and in 7 crystals whose lowest mode was at 20i to 73i cm⁻¹, VASP's lay within 9 cm⁻¹ of it."}, "notes": ["The values leave out spin–orbit coupling.", "The remaining notes are on the crystal's structure and ground state.", "r²SCAN+rVV10 puts Cu's and Ag's filled d levels too high, so such a compound's gap is typically 0.6 to 1.1 eV too narrow, and can close."], "caution": "Some of these results are doubtful; see the notes after them.", "values": {"conductivity_W_per_m_K": null}, "structure": {"cell": {"a": 5.844, "b": 6.264, "c": 11.018}, "sites": [["Ag", "4c", 0, 0.25, 0.0933], ["Al", "4c", 0, 0.25, 0.6125], ["Te", "4a", 0.2596, 0, 0.25], ["S", "4b", 0.25, 0.5547, 0]], "relaxed_in": "r²SCAN+rVV10", "starting_structure": "a calculated one from the Open Quantum Materials Database"}, "ground_state": {"method": "r²SCAN+rVV10", "program": "our DFT code", "energy_above_hull_meV_per_atom": 66, "magnetic_order": "none"}, "notes_on_the_results": {"notes": ["No conductivity was calculated, since the Boltzmann equation needs every phonon to be real.", "There are imaginary modes at 1 of the 5 wavevectors that were calculated. The lowest calculated mode is 12i cm⁻¹ at Γ. It has 74% of its kinetic energy on Ag and 18% on Te. Ag moves furthest. So the crystal would probably distort at 0 K, unless zero-point motion prevents it. Heat can make such a structure stable, which harmonic phonons can't show."]}, "run_times": {"this_property": ["Our DFT code, r²SCAN+rVV10 single point, 15 runs (8 atoms, 128 k-points): 18 to 26 s each on 4 vCPUs (AMD EPYC), summing to 5.7 min.", "Our DFT code, r²SCAN+rVV10 single point, 44 runs (16 atoms, 64 k-points): 10 to 19 s each on 16 vCPUs (AMD EPYC), summing to 11 min.", "Our DFT code, r²SCAN DFPT permittivity and Born charges with their ground state (8 atoms, 75 k-points, further k-points of its own for the field's response): 28 s on 16 vCPUs (AMD EPYC).", "phonopy, phonon spectrum and thermal properties from given force constants (8 atoms): 2 s on 4 vCPUs (AMD EPYC).", "phonopy, phonon density of states from given force constants (8 atoms): 2 s on 4 vCPUs (AMD EPYC).", "Together these used 3.4 vCPU-hours."]}}